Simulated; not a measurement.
{"formula": "RuSe2", "space_group": "Pnnm", "property": "Bader charges", "method": {"name": "r²SCAN, with Bader's analysis of the density", "program": "our DFT code", "known_error": "In our tests on over 100 crystals, our DFT code's and VASP's mean charges of an element differed by 0.01 e in the median, and by about 0.3 e at most, in perchlorates, where our DFT code's match a calculation with all the electrons."}, "notes": ["A Bader charge is not an oxidation state: in a salt it's usually smaller, and in an alloy it also counts how the atoms share the space.", "Our own script averages the atoms' charges, and gives any maximum of the density on a bond between two like atoms of a non-metal or metalloid to those atoms."], "caution": "The crystal's structure or ground state is in some doubt; see the notes after the results.", "values": {"mean_charges_e": {"Ru": 0.43, "Se": -0.21}, "mean_basin_volumes_Å3": {"Ru": 15.4, "Se": 19.9}}, "structure": {"cell": {"a": 4.901, "b": 5.984, "c": 3.762}, "sites": [["Ru", "2a", 0, 0, 0], ["Se", "4g", 0.2091, 0.374, 0]], "relaxed_in": "r²SCAN", "starting_structure": "a calculated one from the Alexandria database"}, "ground_state": {"method": "r²SCAN", "program": "our DFT code", "energy_above_hull_meV_per_atom": 13, "magnetic_order": "none"}, "notes_on_the_results": {"notes": ["The remaining notes are on the crystal's structure and ground state.", "The crystal lies 13 meV per atom above another structure of this formula, a measured one (COD 9014395) in space group Pa-3.", "At its size, the gap in r²SCAN is typically 20 to 40% too narrow, by our tests, and can be under half the real one."]}, "run_times": {"this_property": ["Our DFT code, r²SCAN single point with Bader charges (6 atoms, 320 k-points): 18 s on 4 vCPUs (AMD EPYC)."]}}